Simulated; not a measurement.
{"material": "amorphous SiO₂/largely crystalline HfO₂ with an oxide layer of 50% Li and 50% Ta", "family": "dipole layers between amorphous silica and largely crystalline hafnia", "design": {"dopant": "Li", "codopant": "Ta", "share": 50}, "added_cations_1e14_per_cm2": {"Li": 3.63, "Ta": 3.63}, "method": "Learned potentials made this structure. NEP89 quenched the two films, and PET-MAD relaxed them, and then, with every mass set to 25 u, melted the middle of the stack at 5000 K, held it at 3200 K for 4.5 ps, cooled it to 1400 K in 9 ps and then to 100 K, and relaxed it. r²SCAN at 500 eV (PAW, Γ point, dipole correction) then relaxed it for up to 12 steps, towards 0.12 eV/Å. Atoms tagged 0 stayed where the potentials put them, and those tagged 2 moved as one body. The undoped stacks' and crystalline oxides' values were calculated beforehand in the DFT code, with the same PAW files. A threshold shift is the vacuum step of a blank, which is the same stack with a layer of HfO₂, less this stack's.", "check_against_measurements": "This method missed its check: for six elements, differences between mean shifts were 0.32 V off, where 0.25 was allowed and predicting no change gives 0.44. That supports a large change's direction, and not its size. The other quantities are unchecked. No measured shift was compared for Li.", "limits": "There is no silicon channel, gate metal or fixed charge, and the layer was put at the interface by hand. The potentials have no explicit long-range electrostatics. PET-MAD's energies favour large dipoles more than r²SCAN's do, so it probably exaggerates differences between layers. The slab's free faces can set its gap. The melt's height is fixed by an assumed volume for each oxide, which the added thickness mostly repeats.", "note": "This is one small glass. Its step scatters from glass to glass by 0.6 to 1.2 V, depending on the layer, so only the mean of many is a prediction. A state's shares are as the DFT code divides it among the atoms, and another division would give other shares.", "zero_of_the_shifts": "The blank only adds HfO₂ to HfO₂, which should shift nothing, yet its vacuum step lies 0.26 ± 0.05 V from that of the stack with no layer, for an unknown cause. So the zero of these shifts is unsure by about that much, and those from the blank were mostly more negative than the measured ones.", "threshold_shift_of_all_cells_V": {"mean": -0.584, "standard_error": 0.069, "cells": 128, "mean_from_the_stack_with_no_layer": -0.319}, "r2SCAN": {"vacuum_step_hafnia_less_silica_eV": -1.044, "slab_gap_eV": 3.265, "highest_filled_state_shares": {"Si": 0.05, "O": 0.93, "Hf": 0.0, "Ta": 0.0, "Li": 0.02}, "lowest_empty_state_shares": {"Si": 0.01, "O": 0.37, "Hf": 0.16, "Ta": 0.45, "Li": 0.0}, "threshold_shift_V": -0.74, "largest_force_left_eV_per_angstrom": 0.111, "dopants": {"Li": {"effective_coordination_number": 2.82, "oxygen_bond_angstrom": 1.935, "share_of_its_oxygens_on_Si": 0.31, "share_of_its_oxygens_on_Hf": 0.62}, "Ta": {"effective_coordination_number": 4.85, "oxygen_bond_angstrom": 1.941, "share_of_its_oxygens_on_Si": 0.06, "share_of_its_oxygens_on_Hf": 0.83}}, "Si_O_Si_bridges": 45, "oxygens_on_one_Si": 6, "O_O_bonds": 0}, "structure_from_the_learned_potentials": {"cell_angstrom": [10.5, 10.5, 29.0], "elements": "Si Si Si O O Si O Si O O O O O Si O Si O Si O O O Si O O Si O O O O O Si Si Si O Si Si O Si O O O O Si O Si O O O O O Si Si O O O Si Si O O O Si O O Si O O O O O O O O O O Hf O Hf Hf Hf O O Hf O O O O O O Hf Hf O Hf Hf O O Hf Hf O O Hf Hf Hf O O O Hf O Hf O Hf Hf O O O O O Hf O O Hf O O O O O O O O O O Hf O O O O O Hf O O Hf O O O Hf Ta Ta O Ta O O Li Ta Li O O O O O Li O O Li O O", "tags": "01111111100001010101110111110010001100111110011111000000000100001001011121112222112112211221212212122121211122121112112211112121121122212122222111111111111111111111", "positions_angstrom": [[6.223, 4.49, 6.664], [6.218, 4.406, 9.748], [8.437, 2.525, 10.541], [3.826, 2.909, 12.326], [9.153, 8.034, 13.358], [1.211, 5.777, 10.824], [0.927, 5.043, 9.421], [9.5, 7.635, 11.823], [10.388, 6.233, 11.677], [4.187, 0.811, 6.014], [7.568, 8.087, 6.115], [6.368, 3.982, 8.192], [7.666, 4.291, 5.916], [4.319, 6.788, 13.87], [9.73, 7.758, 7.596], [4.598, 1.517, 12.068], [4.166, 2.169, 8.208], [7.309, 0.647, 12.232], [9.373, 4.705, 7.851], [8.554, 1.712, 11.972], [4.151, 0.199, 12.863], [3.108, 9.484, 12.741], [4.89, 8.663, 6.469], [9.571, 10.465, 14.721], [8.578, 9.283, 14.259], [7.023, 5.752, 9.898], [8.254, 7.661, 10.828], [7.007, 10.408, 10.845], [3.679, 10.112, 8.307], [10.27, 10.38, 7.324], [7.495, 0.156, 9.325], [9.988, 9.17, 8.338], [6.169, 7.696, 6.924], [6.127, 0.39, 8.489], [6.788, 7.343, 10.099], [3.843, 4.448, 11.802], [9.416, 6.224, 5.567], [9.2, 7.764, 6.062], [9.725, 3.426, 10.251], [2.284, 4.876, 11.625], [3.803, 8.025, 12.912], [0.05, 8.797, 11.348], [1.386, 8.686, 10.467], [8.571, 9.499, 9.015], [10.389, 3.931, 8.863], [5.604, 7.743, 11.011], [8.365, 1.522, 9.282], [7.038, 3.319, 10.64], [2.013, 7.171, 10.468], [0.301, 6.383, 15.407], [9.216, 4.729, 6.22], [3.746, 9.859, 6.687], [6.428, 7.874, 8.548], [5.076, 3.48, 6.059], [2.205, 9.547, 6.147], [0.645, 10.102, 5.991], [0.906, 2.618, 6.321], [0.977, 9.071, 8.958], [0.717, 1.18, 5.519], [4.714, 4.513, 10.417], [3.995, 2.358, 6.588], [5.842, 6.102, 6.626], [2.51, 2.918, 6.196], [4.596, 0.791, 8.97], [4.464, 1.113, 10.515], [0.59, 2.769, 7.941], [10.373, 3.712, 5.645], [2.563, 9.521, 11.189], [10.183, 8.895, 5.296], [5.655, 6.979, 14.723], [6.121, 1.705, 12.582], [4.44, 5.452, 12.93], [9.777, 4.549, 21.882], [4.468, 0.884, 19.927], [9.669, 1.563, 15.868], [10.079, 8.96, 19.414], [1.028, 0.414, 22.175], [6.277, 8.322, 23.272], [2.773, 3.075, 23.274], [6.277, 9.796, 21.883], [3.102, 3.639, 18.964], [9.766, 1.53, 19.522], [6.276, 1.823, 21.689], [1.084, 0.47, 20.014], [4.752, 5.934, 19.876], [4.525, 1.779, 23.647], [1.026, 1.784, 23.647], [0.806, 7.376, 17.964], [4.57, 4.802, 18.186], [9.776, 3.077, 23.274], [2.778, 9.799, 21.889], [7.878, 4.409, 18.42], [6.273, 3.074, 23.274], [1.855, 8.955, 16.392], [1.027, 7.032, 23.648], [9.78, 8.326, 23.276], [6.86, 7.233, 16.301], [2.777, 1.826, 21.689], [3.063, 8.936, 18.943], [4.526, 0.412, 22.174], [4.524, 5.66, 22.168], [6.434, 1.704, 19.631], [6.28, 7.072, 21.685], [1.013, 4.164, 16.559], [8.022, 1.779, 23.646], [9.74, 7.023, 19.418], [6.369, 5.732, 17.796], [2.629, 1.775, 19.52], [8.027, 7.029, 23.641], [1.026, 5.665, 22.172], [6.294, 7.222, 19.469], [1.022, 4.226, 23.701], [0.75, 2.886, 19.237], [3.073, 6.664, 14.921], [9.546, 3.375, 14.627], [4.525, 4.22, 23.695], [2.566, 0.272, 15.536], [9.94, 0.586, 17.703], [9.782, 1.828, 21.691], [2.777, 8.324, 23.274], [2.045, 9.773, 13.881], [5.999, 3.532, 19.043], [7.969, 7.714, 18.28], [8.038, 0.448, 19.997], [8.025, 4.221, 23.697], [5.963, 0.897, 17.816], [9.779, 9.798, 21.888], [7.974, 5.854, 20.013], [7.003, 1.838, 15.241], [6.276, 4.546, 21.882], [1.204, 9.467, 18.384], [4.995, 3.435, 16.675], [4.528, 7.027, 23.641], [2.775, 7.076, 21.687], [9.787, 7.078, 21.688], [8.835, 3.209, 17.028], [8.025, 5.661, 22.17], [8.119, 5.685, 15.861], [2.773, 4.548, 21.886], [8.026, 0.41, 22.174], [4.529, 9.469, 23.699], [8.025, 9.47, 23.7], [1.029, 9.474, 23.704], [1.311, 4.681, 18.518], [1.801, 7.02, 16.292], [5.382, 1.708, 16.078], [2.86, 5.822, 17.481], [4.616, 9.677, 18.199], [8.289, 2.904, 19.647], [5.878, 9.191, 19.518], [8.433, 9.551, 18.558], [9.748, 4.729, 15.912], [7.724, 2.962, 13.873], [1.09, 1.596, 15.614], [7.47, 10.043, 13.344], [3.75, 1.845, 15.037], [2.604, 0.687, 17.806], [9.731, 5.318, 18.053], [3.909, 7.607, 10.929], [0.83, 5.808, 20.066], [7.89, 8.726, 15.592], [2.248, 3.115, 15.503], [5.276, 7.995, 17.494], [4.506, 10.261, 16.239]]}, "structure_after_r2SCAN": {"cell_angstrom": [10.5, 10.5, 29.0], "elements": "Si Si Si O O Si O Si O O O O O Si O Si O Si O O O Si O O Si O O O O O Si Si Si O Si Si O Si O O O O Si O Si O O O O O Si Si O O O Si Si O O O Si O O Si O O O O O O O O O O Hf O Hf Hf Hf O O Hf O O O O O O Hf Hf O Hf Hf O O Hf Hf O O Hf Hf Hf O O O Hf O Hf O Hf Hf O O O O O Hf O O Hf O O O O O O O O O O Hf O O O O O Hf O O Hf O O O Hf Ta Ta O Ta O O Li Ta Li O O O O O Li O O Li O O", "tags": "01111111100001010101110111110010001100111110011111000000000100001001011121112222112112211221212212122121211122121112112211112121121122212122222111111111111111111111", "positions_angstrom": [[6.223, 4.49, 6.664], [6.172, 4.349, 9.765], [8.438, 2.494, 10.543], [3.819, 2.802, 12.396], [9.062, 7.819, 13.33], [1.197, 5.712, 10.805], [0.945, 5.036, 9.371], [9.451, 7.523, 11.784], [10.348, 6.133, 11.622], [4.187, 0.811, 6.014], [7.568, 8.087, 6.115], [6.368, 3.982, 8.192], [7.666, 4.291, 5.916], [4.056, 6.621, 13.976], [9.73, 7.758, 7.596], [4.593, 1.412, 12.098], [4.166, 2.169, 8.208], [7.331, 0.553, 12.21], [9.373, 4.705, 7.851], [8.564, 1.617, 11.933], [4.121, 0.101, 12.887], [3.055, 9.398, 12.809], [4.89, 8.663, 6.469], [9.376, 10.05, 14.953], [8.386, 8.98, 14.271], [6.865, 5.744, 9.954], [8.22, 7.599, 10.779], [6.989, 10.367, 10.813], [3.679, 10.112, 8.307], [10.27, 10.38, 7.324], [7.495, 0.152, 9.31], [9.988, 9.17, 8.338], [6.169, 7.696, 6.924], [6.127, 0.39, 8.489], [6.72, 7.346, 10.105], [3.773, 4.324, 11.816], [9.416, 6.224, 5.567], [9.2, 7.764, 6.062], [9.719, 3.415, 10.247], [2.213, 4.731, 11.588], [3.724, 7.924, 13.024], [0.001, 8.697, 11.336], [1.358, 8.631, 10.476], [8.571, 9.499, 9.015], [10.389, 3.931, 8.863], [5.563, 7.843, 11.006], [8.361, 1.518, 9.263], [7.037, 3.287, 10.642], [1.997, 7.114, 10.488], [0.006, 5.965, 15.543], [9.216, 4.729, 6.22], [3.746, 9.859, 6.687], [6.428, 7.874, 8.548], [5.076, 3.48, 6.059], [2.205, 9.547, 6.147], [0.645, 10.102, 5.991], [0.906, 2.618, 6.321], [0.977, 9.071, 8.958], [0.717, 1.18, 5.519], [4.665, 4.379, 10.445], [3.995, 2.358, 6.588], [5.842, 6.102, 6.626], [2.51, 2.918, 6.196], [4.596, 0.791, 8.97], [4.461, 1.082, 10.526], [0.59, 2.769, 7.941], [10.373, 3.712, 5.645], [2.517, 9.444, 11.252], [10.183, 8.895, 5.296], [5.318, 6.691, 14.94], [6.128, 1.595, 12.622], [4.282, 5.367, 12.945], [9.447, 4.122, 22.036], [4.134, 0.472, 20.073], [9.34, 1.174, 16.049], [9.774, 8.525, 19.561], [0.698, -0.013, 22.329], [5.947, 7.895, 23.426], [2.443, 2.649, 23.428], [5.947, 9.369, 22.037], [2.789, 3.225, 19.044], [9.447, 1.152, 19.695], [5.946, 1.397, 21.843], [0.752, 0.063, 20.165], [4.428, 5.529, 19.988], [4.195, 1.352, 23.801], [0.697, 1.357, 23.801], [0.528, 6.956, 18.083], [4.273, 4.404, 18.298], [9.446, 2.651, 23.428], [2.448, 9.372, 22.043], [7.534, 3.999, 18.606], [5.944, 2.648, 23.428], [1.481, 8.602, 16.49], [0.697, 6.605, 23.802], [9.45, 7.9, 23.43], [6.612, 6.908, 16.443], [2.447, 1.399, 21.843], [2.735, 8.526, 19.07], [4.196, -0.015, 22.328], [4.194, 5.234, 22.322], [6.109, 1.309, 19.801], [5.95, 6.646, 21.839], [0.657, 3.743, 16.709], [7.692, 1.352, 23.8], [9.443, 6.597, 19.558], [6.07, 5.34, 17.922], [2.295, 1.382, 19.68], [7.698, 6.602, 23.795], [0.696, 5.238, 22.326], [5.969, 6.814, 19.604], [0.693, 3.799, 23.855], [0.431, 2.509, 19.41], [2.72, 6.465, 14.913], [9.176, 2.982, 14.803], [4.195, 3.793, 23.849], [2.232, -0.055, 15.722], [9.604, 0.202, 17.88], [9.453, 1.401, 21.845], [2.447, 7.898, 23.428], [1.956, 9.653, 13.924], [5.664, 3.142, 19.232], [7.646, 7.352, 18.381], [7.718, 0.046, 20.155], [7.695, 3.795, 23.851], [5.659, 0.494, 17.985], [9.449, 9.372, 22.042], [7.656, 5.477, 20.152], [6.741, 1.348, 15.401], [5.946, 4.119, 22.036], [0.877, 9.064, 18.514], [4.828, 3.016, 16.834], [4.198, 6.6, 23.795], [2.445, 6.649, 21.841], [9.457, 6.651, 21.842], [8.469, 2.824, 17.196], [7.695, 5.234, 22.324], [7.806, 5.343, 15.944], [2.443, 4.121, 22.04], [7.696, -0.016, 22.328], [4.199, 9.042, 23.853], [7.695, 9.044, 23.854], [0.699, 9.047, 23.858], [1.009, 4.278, 18.634], [1.5, 6.651, 16.382], [5.113, 1.278, 16.237], [2.574, 5.401, 17.502], [4.3, 9.273, 18.366], [7.952, 2.503, 19.832], [5.554, 8.783, 19.693], [8.108, 9.159, 18.791], [9.398, 4.344, 16.075], [7.318, 2.668, 14.132], [0.76, 1.259, 15.795], [7.482, 9.911, 13.286], [3.448, 1.489, 15.244], [2.25, 0.293, 17.977], [9.387, 4.923, 18.179], [3.885, 7.535, 11.043], [0.511, 5.385, 20.201], [7.549, 8.322, 15.47], [1.899, 2.76, 15.597], [4.975, 7.611, 17.65], [4.177, 9.874, 16.419]]}, "run_times": ["melt and quench of 2 cells with the learned potential PET-MAD, 64 runs (164 atoms): 1,994 to 6,087 s each on 4 vCPUs (AMD EPYC, Intel Xeon).", "r²SCAN relaxation, 128 runs (164 atoms): 133 to 857 s each on 16 vCPUs (AMD EPYC, Intel Xeon).", "HSE06 single point, 4 runs (164 atoms): 592 to 781 s each on 16 vCPUs (AMD EPYC, Intel Xeon)."]}